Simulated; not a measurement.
{"formula": "Y3Cu8Zn3", "space_group": "Immm", "property": "orbital make-up of the electronic states", "method": {"name": "r²SCAN, with Löwdin's projections of the states", "program": "our DFT code", "known_error": "In our tests on 61 crystals, our DFT code and VASP agreed within 0.05 eV on a centre and 1 point on a share nine times in ten, but another choice of orbitals often changes a share by 10 to 60% of itself, and typically moves a centre by 0.1 eV, or by 0.3 for an early metal's d and 0.7 for a metal's p."}, "notes": ["Our DFT code projects the states on free atoms' orbitals, made orthogonal by Löwdin's method, and our own script averages over energy, so counts and shares are approximate.", "A shell's centre is the mean energy of the middle 80% of its filled states, over all its element's atoms, and its marks are the means around their 10% and 90% points. Its count includes its share of the bonds, so a formally empty shell has one too.", "In our tests against measurement (in arXiv:1505.05245 and arXiv:2007.11150), r²SCAN put the d states of Zn and Cd 1.6 to 3.2 eV too high.", "Energies are from the Fermi level, and states are counted down to −12 eV, or −17 for Y 4d and Zn 3d. A shell may have gaps between its marks, so its centre is a mean and needn't be a level. Weight in a distant band can pull a mark far out, and the centre too.", "Densities of states are of both spins, and are converged to about 5%, except beside narrow peaks and in dips. Those at the Fermi level are averaged over about 0.1 eV, so beside a steep edge they take in its tail.", "The d shell of Y is wide enough to take in part of the neighbours' states, so its weight in the filled states and at the Fermi level can be too high."], "caution": "Some of these results are doubtful; see the notes after them.", "structure": {"cell": {"a": 4.207, "b": 8.688, "c": 12.23}, "sites": [["Y", "2a", 0, 0, 0], ["Y", "4i", 0, 0, 0.2988], ["Cu", "8l", 0, 0.2818, 0.1266], ["Cu", "8l", 0, 0.3556, 0.3277], ["Zn", "2d", 0.5, 0, 0.5], ["Zn", "4h", 0, 0.2101, 0.5]], "relaxed_in": "r²SCAN", "starting_structure": "a calculated one from the Alexandria database"}, "values": {"filled_shells": {"Y 4d": {"electrons_per_atom": 2.4, "centre_eV": -2.44, "lower_mark_eV": -5.4, "upper_mark_eV": -0.3}, "Cu 3d": {"electrons_per_atom": 9.7, "centre_eV": -3.18, "lower_mark_eV": -4.0, "upper_mark_eV": -2.2}, "Zn 3d": {"electrons_per_atom": 10.0, "centre_eV": -7.5, "lower_mark_eV": -7.8, "upper_mark_eV": -7.1}}, "states_at_the_fermi_level_per_eV_per_atom": 0.49, "mean_states_per_eV_per_atom_in_ranges_from_the_fermi_level": {"−1.5 to 0 eV": 0.43, "−0.3 to 0 eV": 0.51, "0 to 0.3 eV": 0.47, "0 to 1.5 eV": 0.48}, "shares_at_the_fermi_level_percent": {"Y 4d": 42, "Cu 3d": 10, "the rest": 48}, "states_at_the_fermi_level_per_eV_per_atom_of_its_element": {"Y 4d": 0.95, "Cu 3d": 0.084, "Zn 3d": 0.009}}, "ground_state": {"method": "r²SCAN", "program": "our DFT code", "energy_above_hull_meV_per_atom": 34, "magnetic_order": "none"}, "notes_on_the_results": {"notes": ["Within 1.5 eV of the Fermi level the density of states, per eV and atom and averaged over about 0.1 eV, is highest (0.68) at +0.80 eV. Within 1.5 eV of the Fermi level it is lowest (0.37) at −0.85 eV.", "The rest of the states lies in shells that aren't named, such as most elements' outer s, or in no orbital, as between the atoms. At the Fermi level it is so large that the named shells are a poor description. Most metals' empty p shells aren't projected on, so their neighbours' counts and shares take in part of that weight."]}, "run_times": {"this_property": ["Our DFT code, r²SCAN single point with density of states (14 atoms, 9×9×9 k-mesh, 17×17×17 k-mesh for the density of states): 2.0 min on 16 vCPUs (AMD EPYC)."]}}